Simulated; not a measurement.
{"formula": "CuV(PO4)2", "space_group": "P2_1/m", "property": "electronic permittivity and Born charges", "method": {"name": "HSE06 perturbation theory, with the ions held, on the structure from r²SCAN, in its magnetic order", "program": "dft", "known_error": "In our tests of HSE06 on 15 magnetic insulators, beside four in which it gave no value or didn't finish, the electronic permittivity was typically 6% from the measured one, and no crystal's mean error was much over 10%, except in two compounds of Eu, whose values were 20 and 51% too high."}, "notes": ["The indices and the reflectance, at normal incidence, hold well below the gap and above the vibrations, and the polarisability is by Clausius and Mossotti's relation. A single permittivity is a mean over directions, and the single index and the reflectance follow from the mean electronic permittivity. The principal indices are listed lowest first, and the birefringence is their spread.", "Tensors have x along a and y in the plane of a and b, and a Born tensor is that of the atom at its site's listed position, with a row for each direction of the field. An element's sites are numbered in the structure's order.", "The structure's stability wasn't tested in HSE06.", "The remaining notes are on the crystal's structure and ground state.", "r²SCAN binds monovalent Cu in oxides too weakly against divalent Cu and the metal, by about 0.1 eV for each Cu atom in our test against measurement. So it makes Cu₂O unstable against CuO and Cu, though the real one is stable.", "r²SCAN can choose the wrong magnetic order, or give one to a crystal that really has none."], "caution": "Some of these results are doubtful; see the notes after them.", "structure": {"cell": {"a": 4.779, "b": 5.818, "c": 9.715, "beta": 92.8}, "sites": [["Cu", "2e", 0.1052, 0.25, 0.2132], ["V", "2e", 0.4352, 0.25, 0.7179], ["P", "2e", 0.5929, 0.25, 0.4105], ["P", "2e", 0.8855, 0.25, 0.9031], ["O", "2e", 0.1924, 0.25, 0.8678], ["O", "2e", 0.2777, 0.25, 0.3897], ["O", "2e", 0.6775, 0.25, 0.5645], ["O", "2e", 0.857, 0.25, 0.0564], ["O", "4f", 0.2838, 0.5518, 0.1711], ["O", "4f", 0.2773, 0.5344, 0.6596]], "relaxed_in": "r²SCAN", "starting_structure": "a calculated one from the Materials Project"}, "values": {"electronic_permittivity": 3.68, "refractive_index": 1.92, "principal_refractive_indices": [1.838, 1.929, 1.983], "birefringence": 0.145, "reflectance_below_the_gap": 0.099, "electronic_polarisability_Å3_per_formula_unit": 15.2, "electronic_permittivity_tensor": [[3.38, 0, 0.02], [0, 3.93, 0], [0.02, 0, 3.72]], "born_charges_e": [{"site": "Cu", "mean": 2.36, "tensor": [[2.07, 0, 0.13], [0, 2.7, 0], [0.49, 0, 2.32]]}, {"site": "V", "mean": 4.83, "tensor": [[4.19, 0, -0.58], [0, 5.45, 0], [-0.82, 0, 4.85]]}, {"site": "P1", "mean": 4.43, "tensor": [[2.82, 0, -0.21], [0, 5.84, 0], [0.46, 0, 4.63]]}, {"site": "P2", "mean": 4.04, "tensor": [[4.68, 0, 0.61], [0, 2.66, 0], [-0.58, 0, 4.77]]}, {"site": "O1", "mean": -2.13, "tensor": [[-3.41, 0, 1.4], [0, -0.85, 0], [1.58, 0, -2.15]]}, {"site": "O2", "mean": -1.55, "tensor": [[-1.75, 0, -0.47], [0, -1.31, 0], [-0.71, 0, -1.59]]}, {"site": "O3", "mean": -1.99, "tensor": [[-1.13, 0, 0.45], [0, -1.19, 0], [0.47, 0, -3.64]]}, {"site": "O4", "mean": -1.85, "tensor": [[-1.26, 0, -0.33], [0, -1.05, 0], [-0.16, 0, -3.25]]}, {"site": "O5", "mean": -1.82, "tensor": [[-1.9, -0.11, -0.7], [-0.28, -2.03, 0.16], [-0.57, -0.01, -1.54]]}, {"site": "O6", "mean": -2.25, "tensor": [[-1.21, 0.17, 0.21], [0.2, -4.1, 1.14], [0.2, 0.85, -1.43]]}]}, "ground_state": {"method": "r²SCAN", "program": "dft", "energy_above_hull_meV_per_atom": 35, "magnetic_order": "antiferromagnetic", "kind_of_order_is_decided_in_this_method": false}, "notes_on_the_results": {"notes": ["Where the gap without exact exchange is narrow or closed, as it is here, HSE06's electronic permittivity can be far off.", "The remaining notes are on the crystal's structure and ground state.", "The magnetic order is undecided, since the lowest states are too close to rank with confidence.", "Without a U, the gap in r²SCAN of a compound with moments on an open d shell can be several times too narrow."]}, "run_times": {"this_property": ["HSE06 single point (48 atoms, 16 k-points, spin-polarised): 3.6 min on 16 vCPUs (Intel Xeon).", "HSE06 DFPT permittivity and Born charges with their ground state (48 atoms, 16 k-points, further k-points of its own for the field's response, spin-polarised): 41 min on 32 vCPUs (Intel Xeon).", "Together these used 23 vCPU-hours."]}}